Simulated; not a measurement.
{"formula": "V12Zn3Al", "space_group": "Pmmm", "property": "electric field gradients and quadrupole couplings", "method": {"name": "r²SCAN", "program": "dft", "known_error": "In our tests on 74 crystals, none a known magnet or with a U, 83 quadrupole couplings lay typically 10% from the measured ones, but small ones can be far off, and in four salts with nearly degenerate d orbitals Fe's Mössbauer splittings were mostly 1.6 to 3 times too large."}, "notes": ["The gradients are for atoms at rest. Vzz is the tensor's principal value of largest size. A coupling is the size of eQVzz/h, for the isotope's tabulated quadrupole moment Q (Stone, IAEA, INDC(NDS)-0833, 2021). A site's number counts its element's sites in the structure's order.", "The remaining notes are on the crystal's structure and ground state.", "r²SCAN can give a metal moments that are too large, or that the real one lacks, and can choose the wrong order."], "caution": "Some of these results are doubtful; see the notes after them.", "structure": {"cell": {"a": 4.789, "b": 4.8, "c": 9.61}, "sites": [["V", "2m", 0, 0.2514, 0], ["V", "2n", 0, 0.2507, 0.5], ["V", "2s", 0.5, 0, 0.123], ["V", "2s", 0.5, 0, 0.3719], ["V", "4x", 0.25, 0.5, 0.2493], ["Zn", "1f", 0.5, 0.5, 0], ["Zn", "2q", 0, 0, 0.2497], ["Al", "1h", 0.5, 0.5, 0.5]], "relaxed_in": "r²SCAN", "starting_structure": "a calculated one from the Alexandria database"}, "values": {"sites": {"V1": {"Vzz_1e21_V_per_m2": 1.95, "asymmetry": 0.26, "isotope": "51V", "quadrupole_coupling_size_MHz": 2.45, "highest_NQR_line_MHz": 0.522}, "V2": {"Vzz_1e21_V_per_m2": 2.49, "asymmetry": 0.44, "isotope": "51V", "quadrupole_coupling_size_MHz": 3.13, "highest_NQR_line_MHz": 0.657}, "V3": {"Vzz_1e21_V_per_m2": 2.62, "asymmetry": 0.33, "isotope": "51V", "quadrupole_coupling_size_MHz": 3.29, "highest_NQR_line_MHz": 0.698}, "V4": {"Vzz_1e21_V_per_m2": 1.67, "asymmetry": 0.65, "isotope": "51V", "quadrupole_coupling_size_MHz": 2.1, "highest_NQR_line_MHz": 0.431}, "V5": {"Vzz_1e21_V_per_m2": 2.53, "asymmetry": 0.27, "isotope": "51V", "quadrupole_coupling_size_MHz": 3.19, "highest_NQR_line_MHz": 0.678}, "Zn1": {"Vzz_1e21_V_per_m2": 0.62, "asymmetry": 0.64, "isotope": "67Zn", "quadrupole_coupling_size_MHz": 1.84, "highest_NQR_line_MHz": 0.516}, "Zn2": {"Vzz_1e21_V_per_m2": -0.69, "asymmetry": 0.66, "isotope": "67Zn", "quadrupole_coupling_size_MHz": 2.05, "highest_NQR_line_MHz": 0.573}, "Al": {"Vzz_1e21_V_per_m2": 0.52, "asymmetry": 0.55, "Vzz_axis": "at 70° to its shortest bond (to V)", "isotope": "27Al", "quadrupole_coupling_size_MHz": 1.85, "highest_NQR_line_MHz": 0.526}}}, "ground_state": {"method": "r²SCAN", "program": "dft", "energy_above_hull_meV_per_atom": 42, "magnetic_order": "antiferromagnetic"}, "notes_on_the_results": {"notes": ["By Löwdin's projections, Al's p orbital along the axis of Vzz holds 0.96 electrons, and the two across it 0.97 each on average. These counts move charge from anions to cations, so they compare only between sites with like neighbours, and to about 0.03 electron. In our tests an imbalance of under 0.2 electron followed the gradient poorly.", "At V1, V2, V3, V4, V5, Zn1 and Zn2, a coarser mesh of k-points may change the gradient by up to a quarter, or by 0.04 × 10²¹ V/m² where it is small.", "The gradients are those of the magnetic state, whose order, uneven filling of the orbitals or slight distortion can give a site a gradient or an asymmetry that the structure's symmetry forbids. Where it makes a site's atoms differ, the largest is given. Vzz runs from +2.12 to +2.53 at V5. An NQR line leaves out the hyperfine field of that order, which would split it.", "The remaining notes are on the crystal's structure and ground state.", "In its magnetic order, a distortion strains the crystal by up to 0.3% and shifts atoms by up to 0.08 Å, which is averaged out in the structure that is given."]}, "run_times": {"this_property": ["r²SCAN single point with electric field gradients, 2 runs (16 atoms, spin-polarised): 6.0 min (448 k-points) and 15 min (900 k-points) on 16 vCPUs (Intel Xeon).", "r²SCAN single point (16 atoms, 448 k-points, spin-polarised): 5.1 min on 16 vCPUs (AMD EPYC).", "Together these used 7.0 vCPU-hours."]}}